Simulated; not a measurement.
{"defect": "interstitial O", "place": "8.8 Å from the electrode's outer plane at interface 1, in the amorphous Al₂O₃", "stack": "amorphous Al₂O₃ between Mo(110) electrodes", "series": ["Interstitial O, in a stack of amorphous Al₂O₃ between Mo(110) electrodes, by its depth", "Interstitials in the middle of the oxide, in a stack of amorphous Al₂O₃ between Mo(110) electrodes, by the element", "Interstitial O in the middle of the oxide, for amorphous Al₂O₃ between electrodes, by the electrode"], "model": "The clean cell has 245 atoms and an area of 112 Å², with sides of 10.3 and 10.9 Å. It repeats the electrode and the oxide with no vacuum, so it's a shorted capacitor with two interfaces, whose outer planes of metal are 18.4 Å apart. The electrode is 5 atomic planes of bcc Mo(110). It has r²SCAN's lattice. The oxide has its exact formula, with no further oxygen for the electrode. So thin a glass lies partly in layers along the electrodes. The learned potential PET-MAD melted the oxide and cooled it over 19 ps to its bulk's density, with springs that kept the electrode whole and the layers from mixing. r²SCAN took the lowest of 3 such stacks, moved oxygen between its faces and its middle to let out a frozen charge, tried 56 local disturbances on it (none of the last round lowered it by over 0.06 eV), and relaxed its atoms and period. It is one model, and a real interface has many structures. A barrier comes from a straight line through the oxide's inner potentials, extended towards the metal, though in a glass they can bend. ", "method": "Plane-wave PAW DFT, with waves that fade out about a cutoff of 510 eV and end at 561, a shifted 2×2×1 k-mesh and 0.2 eV of Gaussian smearing, extrapolated to none. The meta-GGA r²SCAN and the screened hybrid HSE06 each relaxed all the atoms, and the meta-GGA LAK is a single point on r²SCAN's structures. Each functional's last run had a search for lower electronic states, and a free spin unless a note says otherwise. A hybrid gives the oxide the widest gap of these, and is the least suited to the metal. The learned potential PET-MAD relaxed 31 starts at this site. r²SCAN relaxed 3 of the resulting forms, and then the lowest with its ions moved as for a higher and a lower charge. HSE06 began from r²SCAN's lowest, from any near rival of another charge, and with those moves if a level lay near the Fermi level. Before r²SCAN's lowest form was chosen, another learned potential relaxed 64 distortions of the best so far, and r²SCAN relaxed 1 of the new forms that it gave. The lattice is the clean stack's. Every formation energy includes r²SCAN's step to a 4×4×1 mesh, which is +0.01 eV. The oxide's band edges are its bulk's in the same functional, lined up by the potential at its inner atoms. A glass's lie in the tails of its bands. The cell is neutral, so any charge on the defect comes from the electrodes, whose Fermi level sets it. Every value is for this cell's 8.9 × 10¹³ defects per cm², with no correction to a lone defect. Inside the oxide that density favours smaller charges, lowers a positive defect's levels and raises a negative one's. No value has vibrations or temperature.", "known_errors": "Against 10 measured barriers for electrons, in stacks with stoichiometric interfaces, HSE06 was 1.34 eV off on average (42% of their size), mostly too low. That failed our check, as it did no better between like cases than predicting no change. Against 8 measured barriers for electrons, in stacks with oxidised interfaces, HSE06 was 0.80 eV off on average (25% of their size), mostly too low. That failed our check, as it did no better between like cases than predicting no change. A defect's shift of the barrier had the measured sign in 9 of 9 cases in HSE06, as a median over sites, though 7 of those medians were under 0.1 eV. No formation energy or size of a shift was checked. Where this model's barriers differ from a real gate's, a defect inside the oxide can take another charge there, and its energy differs by about its charge times that. In r²SCAN, doubling the cell's area (at one k-point) lowered the formation energies of charged defects inside the oxide by 0.07 to 0.21 eV in HfO₂ (four cases, averaging 3.5% of their mean size) and by 0.4 to 0.5 eV in SiO₂ (three, 23%). It moved two in amorphous Al₂O₃ by −0.1 and +0.7 eV, the second of which had rebuilt the small cell's glass, and two at an interface by up to 0.06 eV. A harder search, from other random starts, agreed within 0.02 eV in 22 of 23 sampled cases, and lowered one O vacancy in a glass by 1.4 eV (23%). Both used only PET-MAD. Further starts from another learned potential lowered 5 of 50 cases by over 0.1 eV, by a median of 0.4 eV (19%) and up to 4.8, and the method says whether this case had those. No search annealed, so a lower form can still be missed, above all in a glass.", "notes": ["In r²SCAN Al219 has left its site, 7.5 Å from the electrode's outer plane at interface 2, in the amorphous Al₂O₃, for a place 2.1 Å away and 8.2 Å from the electrode's outer plane at interface 2, in the amorphous Al₂O₃. O161 also moved by over 1.7 Å. So the values are of the defect together with that rearrangement.", "In HSE06 and r²SCAN the bonding also changed over 5 Å from the defect (7 bonds), which is particular to this model, and the bands' shifts include that dipole. Atoms there moved by up to 1.9 Å, so in another cell the energy could differ by half an eV or more.", "By a continuum model that is good to about a factor of two, with a charge of −2 its periodic copies raise the formation energy by roughly 0.5 eV, against a lone defect's between the same electrodes.", "Only places within 3 to 4 Å of one void were tried, and in a glass a search from 1 Å away has ended half an eV apart.", "In LAK the program warned that some Bader basins are unstable, as they can be in a metal, so those atoms' charges are less sure."], "conventions": "A formation energy exchanges atoms with O₂ molecules. Edges and peaks count from the Fermi level, and the near atoms' places from the defect, with z rising through the oxide from interface 1 to 2. The barrier runs from the Fermi level to the oxide's conduction edge, and HSE06's is for its own relaxed stack. The bands' shift fades towards a far electrode because the two are shorted. A peak is one in the density of Kohn–Sham states on the oxide's atoms near the defect, between −5 and +2.8 eV, and isn't a charge transition level. An orbital of both spins that lay wholly on those atoms would count as two states. The defect's charge state counts from the clean site, and is inferred from the count of electrons, the spin and the electrode's gain of Bader electrons, where those agree. Other charge states are given if they were found within 0.7 eV in r²SCAN, or 0.35 in HSE06. The electrode's gain is a tenth to four fifths of the charge, since the oxide's polarisation offsets part of it, and its outer layer can take part.", "formation_energy_eV": {"HSE06": -3.86, "LAK": -3.98, "r²SCAN": -4.17}, "inferred_charge_state": {"HSE06": "−2", "LAK": "−2", "r²SCAN": "−2"}, "electron_barrier_of_the_clean_interface_eV": {"HSE06": 1.84, "LAK": 1.63, "r²SCAN": 1.53}, "agreement_of_the_functionals": {"formation_energy": "the same sign in all, with a spread of 0.31 eV, or 8% of its mean size"}, "relaxed_structure": {"HSE06": {"bonds_angstrom": {"O246": {"Al219": 1.73, "Al144": 1.79, "Al186": 2.02}}, "new_bonds_between_host_atoms_angstrom": {"Mo13–O137": 2.11, "O85–Al183": 2.11, "O89–Al168": 1.94, "O91–Al245": 1.97, "O94–Al141": 2.09, "O99–Al159": 1.86, "O113–Al194": 2.14, "O113–Al207": 1.87, "Al116–O187": 2.24, "Al135–O198": 1.94, "Al155–O161": 1.92, "Al156–O205": 1.96, "Al159–O175": 1.83, "O166–Al244": 1.92, "O184–Al219": 1.79}, "broken_bonds_angstrom": {"Mo1–O137": 2.95, "Mo13–O213": 2.71, "O85–Al186": 2.68, "O89–Al144": 2.99, "O91–Al219": 3.95, "O99–Al156": 2.36, "Al135–O161": 2.7, "Al155–O208": 2.53, "Al159–O184": 3.18, "O161–Al215": 4.13, "O165–Al216": 2.85, "O205–Al219": 3.47, "O214–Al245": 2.38}, "largest_move_of_a_host_atom_angstrom": {"within 5 Å": 2.14, "beyond": 1.85}, "near_atoms_angstrom": {"O246": [0.0, 0.0, 0.0], "Al219": [0.76, 0.77, 1.36], "Al144": [-0.1, -0.52, -1.71], "Al186": [-1.64, -0.52, 1.06], "O99": [-0.55, 0.14, 2.43], "O113": [-0.99, 1.46, -1.83], "O89": [-1.6, -2.1, 0.34], "O235": [0.68, -2.17, -1.41], "Al225": [-0.59, 2.61, -0.49], "O184": [0.3, 2.48, 1.09], "O220": [-2.72, 0.44, 0.0], "O198": [2.47, 0.46, 1.53], "O237": [-1.78, -0.96, -2.25], "Al234": [-0.19, -3.02, -0.06], "O150": [0.77, 0.2, -3.12], "Al194": [-2.85, 0.4, -1.77], "O91": [0.76, -3.18, 1.43]}}, "r²SCAN": {"bonds_angstrom": {"O246": {"Al219": 1.74, "Al144": 1.79, "Al186": 2.03}}, "new_bonds_between_host_atoms_angstrom": {"Mo13–O137": 2.14, "O85–Al183": 2.12, "O89–Al168": 1.94, "O91–Al245": 1.97, "O94–Al141": 2.08, "O99–Al159": 1.87, "O113–Al194": 2.11, "O113–Al207": 1.86, "Al116–O187": 2.22, "Al155–O161": 1.92, "Al156–O205": 1.96, "Al159–O175": 1.83, "O166–Al244": 1.92, "O184–Al219": 1.79}, "broken_bonds_angstrom": {"Mo1–O137": 2.9, "O85–Al186": 2.7, "O89–Al144": 2.97, "O91–Al219": 3.94, "O99–Al156": 2.35, "Al135–O161": 2.71, "Al155–O208": 2.48, "Al159–O184": 3.17, "O161–Al215": 4.11, "O165–Al216": 2.8, "O205–Al219": 3.43, "O214–Al245": 2.38}, "largest_move_of_a_host_atom_angstrom": {"within 5 Å": 2.11, "beyond": 1.84}}}, "other_minima_without_the_electronic_search": {"r²SCAN": [{"eV_higher": 0.19, "bonded_to": "three Al"}, {"eV_higher": 0.23, "bonded_to": "three Al"}, {"eV_higher": 0.52, "bonded_to": "three Al"}, {"eV_higher": 4.93, "bonded_to": "two Al and one O"}]}, "electrons": {"HSE06": {"oxide_edges_nearest_the_defect_in_the_clean_stack_eV": {"valence": -3.64, "conduction": 1.79}, "those_edges_as_the_layer_of_defects_shifts_them_eV": {"valence": -3.05, "conduction": 2.38}, "peaks_that_it_adds_in_that_gap": "none found", "bader_electrons_gained_by_the_electrode": -0.75, "bader_charges": {"O246": -1.72, "Al219": 2.57, "Al144": 2.58, "Al186": 2.58}, "their_changes_from_the_clean_stack": {"Al219": 0.0, "Al144": 0.0, "Al186": -0.01}, "spin_on_the_near_atoms_muB": 0.0, "shift_of_the_oxide's_bands_eV_by_distance_from_that_interface": {"4 Å": 0.35, "6 Å": 0.56, "10 Å": 0.67, "12 Å": 0.51, "15 Å": 0.39}}, "LAK": {"oxide_edges_nearest_the_defect_in_the_clean_stack_eV": {"valence": -2.94, "conduction": 1.54}, "those_edges_as_the_layer_of_defects_shifts_them_eV": {"valence": -2.34, "conduction": 2.14}, "peaks_that_it_adds_in_that_gap": "none found", "bader_electrons_gained_by_the_electrode": -0.81, "bader_charges": {"O246": -1.73, "Al219": 2.58, "Al144": 2.6, "Al186": 2.6}, "their_changes_from_the_clean_stack": {"Al219": 0.0, "Al144": 0.0, "Al186": -0.01}, "spin_on_the_near_atoms_muB": 0.0, "shift_of_the_oxide's_bands_eV_by_distance_from_that_interface": {"4 Å": 0.36, "6 Å": 0.57, "10 Å": 0.68, "12 Å": 0.54, "15 Å": 0.37}}, "r²SCAN": {"oxide_edges_nearest_the_defect_in_the_clean_stack_eV": {"valence": -2.91, "conduction": 1.46}, "those_edges_as_the_layer_of_defects_shifts_them_eV": {"valence": -2.32, "conduction": 2.06}, "peaks_that_it_adds_in_that_gap": "none found", "bader_electrons_gained_by_the_electrode": -0.73, "bader_charges": {"O246": -1.73, "Al219": 2.58, "Al144": 2.59, "Al186": 2.59}, "their_changes_from_the_clean_stack": {"Al219": 0.0, "Al144": 0.0, "Al186": -0.01}, "spin_on_the_near_atoms_muB": 0.0, "shift_of_the_oxide's_bands_eV_by_distance_from_that_interface": {"4 Å": 0.36, "6 Å": 0.57, "10 Å": 0.69, "12 Å": 0.54, "15 Å": 0.37}}}, "run_times": ["search of the defect's forms with the learned potential PET-MAD (246 atoms): 372 s on 16 vCPUs (Intel Xeon).", "relaxation with r²SCAN, 7 runs (245 to 246 atoms): 64 to 2,092 s each on 16 vCPUs (AMD EPYC, AMD EPYC 9755, Intel Xeon, Intel Xeon 6975P-C).", "single point with r²SCAN, 3 runs (245 to 246 atoms): 315 to 1,209 s each on 16 vCPUs (AMD EPYC, Intel Xeon 6975P-C).", "relaxations with a learned potential, and not DFT (246 atoms): 14 s on one shared H100.", "single point with r²SCAN (246 atoms): 15 s on one H100.", "relaxation with r²SCAN (245 atoms): 16 s on one H100.", "single point with HSE06, 2 runs (245 atoms): 130 to 140 s each on one H200.", "relaxation with HSE06 (245 atoms): 34 s on one H200.", "relaxation with HSE06, 2 runs (245 to 246 atoms): 27 to 41 s each on one H100.", "single point with HSE06 (246 atoms): 163 s on one H100.", "single point with LAK (245 atoms): 856 s on 16 vCPUs (AMD EPYC).", "single point with LAK (246 atoms): 48 s on one H100."]}